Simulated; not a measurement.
{"property": "core-level binding energies and their shifts (XPS)", "surface": "bare W(110)", "species": "SiH4 (silane), adsorbed whole. Its Si is bonded to 3 W of the surface; 3 of its H are each bonded to 1 W of the surface.", "structure_from": "r²SCAN+rVV10 in our DFT code relaxed it, after a search with a learned potential. It's the lowest structure found in which the adsorbate stays whole, but the search also met a lower product of a reaction. In that functional it lies at -3.14 eV from the clean slab and the free adsorbate.", "series": ["Core levels after adsorption of the hydrides of Si, P, S and Cl on bare W(110), changing the element", "Core levels after adsorption of the chlorosilanes on bare W(110), changing the number of Cl", "Core levels after adsorption of the methylsilanes on bare W(110), changing the number of methyl groups", "Core levels after adsorption of the dimethylaminosilanes on bare W(110), changing the number of amino groups", "Core levels after adsorption of SiHx on bare W(110), changing the number of H", "Core levels after adsorption of the compounds SiX4 on bare W(110), changing the ligands", "Core levels after adsorption of the compounds MH4 on bare W(110), changing the central atom M", "Core levels after adsorption of SiH4 on the close-packed faces of bare metals, changing the metal", "Core levels after adsorption of SiH4 on the metals, nitrides and oxides that meet in selective deposition, changing the surface"], "slab": "The slab was cut from the bulk crystal, with 4 atomic layers. The lowest 2 are held at the bulk's places. Here its cell has 64 W, Si and 4 H in all, on 1.13 nm², which makes 0.88 of the added species per nm².", "definition": "A binding energy is the energy that takes one electron out of that atom's core shell, with the other electrons relaxed and the nuclei held, as in the main line of an X-ray photoelectron spectrum (XPS). It counts from the Fermi level. For a shift from a gas, the clean face's work function is added. A shift is this line less the other, so that a positive one is a higher binding energy. Its initial-state part is the change in the depth of the shell's Kohn–Sham level without a hole, and its final-state part is the rest, which is negative where the hole is better screened. Satellites, multiplets and vibrations are left out.", "method": "Plane-wave PAW DFT in VASP 6.6.1, in r²SCAN, RPBE and PBEsol, all on that one structure, with a cutoff of 450 eV, real-space projectors, Gaussian smearing of 0.15 eV, a Γ-centred 3×3 mesh, and the Coulomb kernel cut off across the vacuum. The PAW files are W_sv_GW, Si_GW and H. Each energy is the difference of two self-consistent total energies, with and without the hole (ΔSCF). The hole is spherical and has no spin, and the rest of the core is frozen. The runs have no spin. The electron goes to the Fermi level. Our own classical correction, for a charge and its mirror image with the calculated dipole, takes out the repulsion of the hole's periodic images. Charges are Bader's, from critic2, and count the hole's own. They're only a rough guide to a shift, since a hole makes its atom's basin swell, and the border between two atoms of one element moves easily. So a species' gain of Bader electrons overstates what the hole draws from the slab, most of all where its atom is bonded to the surface. A bond here is a distance within about 0.4 Å of the sum of two covalent radii. For H that is 0.3 Å, but one of the species' that bridges to the surface stays bonded until it's about a fifth further off than in the free molecule.", "scale": "The calculation gives only differences, so each functional is made to match one measured line of each element, which no shift depends on: Si 2p3/2 at 107.1 eV in SiH4 gas (our estimate from the 107.3 eV that Ozaki et al., 2016 give for Si 2p, which we take for the doublet's centre); W 4f7/2 at 31.4 eV from the Fermi level in tungsten (as given by the X-Ray Data Booklet).", "known_errors": "Our lab check was on faces of metals, clean and with atoms or small molecules. r²SCAN missed 19 measured shifts of the substrate's own top atoms by 0.07 eV on average, or 20% of their mean size (RPBE by 0.06 eV and PBEsol by 0.06 eV), and by 0.1 at most, and had the right sign in 15 of the 15 of 0.2 eV or more. It missed 34 binding energies by 0.20 eV on average, or 0.05% (RPBE by 0.26 eV and PBEsol by 0.27 eV), and by 0.7 at most. In a change of those from one species or surface to another it missed by 0.29 eV, or 23% of the changes' mean size. That met our own marks. It had no case like this one, with such a species on this sort of substrate, so these values' errors may be larger. On the molecules by which we chose the PAW files, r²SCAN's shifts differed on average from those of all-electron PySCF, whose whole core relaxes, by 0.18 eV for Si (7%; 6 molecules; 0.11 eV in the final-state part alone) and 0.07 eV for W (1%; 4 molecules; 0.03 eV in the final-state part alone). In tests on Al, Cu or Ru, a line moved by 0.02 eV on average and 0.07 at most with the holes twice as far apart, at the same coverage (6 holes, in PBEsol); by 0.01 eV on average and 0.02 at most with a finer k-mesh (6 holes, in PBEsol); by 0.04 eV on average and 0.14 at most with a cutoff of 600 eV and exact projectors (6 holes, in r²SCAN). At the top of a tall species the holes' distance moved one by 0.11 eV. No thicker slab of a metal was tested. No shift of a surface species from a free molecule was checked against measurements, and such a one also has the error of the face's vacuum level. The lines are for this coverage, and include the field of the species in the other cells. In three PBEsol tests outside metals, a quarter of the coverage moved a line by 0.14 to 0.37 eV, or 14 to 27% of the species' change to the vacuum level. A line also depends on its structure: bonds 0.02 Å shorter moved one molecule's Hf 4f by 0.22 eV.", "doubts_on_the_structure": ["It counts as whole, but has 3 Si–H bonds stretched by over 18%, and so has gone part of the way to a reaction."], "substrate": {"about": "Its own lines are of a hole in a supercell of 64 atoms of the bulk crystal, at the slab's calculated lattice. The scales' crystals have lattices of their own, so even a pure metal's line can differ a little from the one that sets its scale.", "binding_energy_eV": {"W 4f7/2": {"r²SCAN": 31.39, "RPBE": 31.39, "PBEsol": 31.39}}, "clean_face's_work_function_eV": {"r²SCAN": 4.92, "RPBE": 4.68, "PBEsol": 4.92}, "work_function_with_the_species_in_r²SCAN_eV": 4.68}, "lines": [{"line": "Si 2p3/2", "atom": "Si1", "which_is": "Si in SiH4, bonded to 4 H, and to 3 W of the surface", "atoms_like_it_with_itself": 1, "bond_lengths_ang": {"H": [1.48, 1.75, 1.75, 1.75], "surface W": [2.51, 2.51, 2.59]}, "height_over_the_clean_face's_outermost_heavy_atom_ang": 1.9, "binding_energy_eV": {"r²SCAN": 100.18, "RPBE": 100.21, "PBEsol": 100.22}, "shifts": [{"from": "free SiH4's Si bonded to 4 H", "eV": {"r²SCAN": -2.0, "RPBE": -2.21, "PBEsol": -1.96}, "initial-state_part_in_r²SCAN_eV": 1.59, "final-state_part_in_r²SCAN_eV": -3.59}], "in_r²SCAN": {"bader_charge_without_and_with_the_hole_e": [1.51, 0.4], "species'_gain_of_bader_electrons_with_the_hole": 1.05, "correction_for_the_hole's_images_already_included_eV": 0.0}}, {"line": "W 4f7/2", "atom": "W2", "which_is": "surface W bonded to H and 10 W, and to Si of the species", "atoms_like_it_with_itself": 3, "bond_lengths_ang": {"H": [1.81], "W": "2.72 to 3.23", "species Si": [2.51]}, "height_over_the_clean_face's_outermost_heavy_atom_ang": 0.0, "binding_energy_eV": {"r²SCAN": 31.09, "RPBE": 31.11, "PBEsol": 31.1}, "shifts": [{"from": "the substrate's own line", "eV": {"r²SCAN": -0.31, "RPBE": -0.29, "PBEsol": -0.29}, "initial-state_part_in_r²SCAN_eV": -0.21, "final-state_part_in_r²SCAN_eV": -0.1}], "in_r²SCAN": {"bader_charge_without_and_with_the_hole_e": [0.16, -0.49], "correction_for_the_hole's_images_already_included_eV": 0.0}}], "agreement_of_the_functionals": {"shifts_whose_sign_they_agree_on": 2, "shifts_whose_sign_they_disagree_on": 0, "their_mean_span": "0.13 eV, or 12% of the shifts' mean size"}, "clean_face's_top_atoms'_binding_energies_in_r²SCAN_eV": ["W bonded to 10 W, 0.0 Å deep: 31.16", "W bonded to 14 W, 2.2 Å deep: 31.40"], "structure": {"about": "In Å, with z along the outward normal. The atoms with lines are numbered, and the rest of the species and the slab's nearest atoms follow.", "cell_ang": [[10.951, 0.0, 0.0], [-3.65, 10.325, 0.0], [0.0, 0.0, 21.0]], "atoms": ["Si1 0.00 0.00 0.00", "W2 -1.33 -1.04 -1.85", "H 0.77 1.57 -0.06", "H -1.22 -1.25 -0.06", "H -0.12 0.08 1.47", "H 1.43 -1.01 0.01", "W 0.54 1.60 -1.85", "W 1.50 -1.06 -1.83", "W -2.22 -2.33 -4.08", "W -4.05 -1.02 -1.90", "W -0.37 0.26 -4.08", "W -0.37 -3.63 -1.92", "W -2.22 1.57 -1.88", "W -3.11 0.26 -4.06", "W 3.29 1.56 -1.92", "W -3.12 -3.61 -1.91", "W 0.52 -2.31 -4.06", "W 2.36 -3.62 -1.89", "W 4.20 -1.02 -1.89", "W 3.26 -6.16 -1.90", "W 2.36 4.14 -1.91"]}, "run_times": ["the ground state of a slab in VASP, in PBEsol and then RPBE and then r²SCAN (69 atoms): 4,052 s on 16 vCPUs (Intel Xeon).", "a core hole of a slab in VASP, in PBEsol and then RPBE and then r²SCAN, 2 runs (69 atoms): 5,150 to 12,917 s each on 16 vCPUs (AMD EPYC)."]}